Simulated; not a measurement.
{"step": "AlH(CH3)2* → Al(CH3)2* + H*", "covered_by": "PF3*, 2 in the cell, or 1.9 a nm²", "face": "RuAl(100)", "about": "Part of a network of reactions for the thermal atomic layer deposition of RuAl on itself. The slab was cut from the crystal at rev-vdW-DF2's lattice (a = 2.993 Å), and is 8.8 Å thick, with its lowest 57% of atoms held and Al outermost. In rev-vdW-DF2 it had the lowest surface energy of 8 endings of 5 low-index faces that aren't polar, each in its smallest cell, at chemical potentials midway between those of the film's equilibria with its two neighbouring solids. In rev-vdW-DF2's tests of this slab with Cl, CO and an adatom, a finer k-mesh than the energies' moved an energy of adsorption by up to 0.02 eV (0.9%), a wider cell (where the site was the same) by 0.02 eV (0.9%), and more held layers by 0.02 eV (1.2%), where the percentages are of those energies' mean size.", "method": "Plane-wave PAW DFT in our DFT code. rev-vdW-DF2 made the structures and vibrations, from starts that learned potentials proposed, and r²SCAN+rVV10, optB88-vdW and RPBE are single points on those structures. optB88-vdW is close kin to rev-vdW-DF2, so their agreement shows little. RPBE has no dispersion, so it binds large fragments too weakly, to the slab and to each other. A star marks what is adsorbed. Energies are electronic, with no zero-point energy unless they say so. PET-MAD ran with D3 dispersion. The slab is Al48Ru36, with its lowest 48 atoms held, in a cell of 1.07 nm² by 25 Å, with a dipole correction. Its k-mesh is 2×2 shifted for structures and 3×3 for energies, which are extrapolated from a Gaussian smearing of 0.2 eV. Each energy had a search for lower electronic states. rev-vdW-DF2's also tested for a magnet, and the other methods have spin only where it found one. In a bond or a structure the slab's atoms are marked (s) and the layer's (l), and z is from the slab's highest atom under the layer alone. Atoms count as bonded within 1.22 times the sum of their covalent radii plus 0.1 Å, and hollows of different stacking aren't told apart. Wavenumbers are with the slab held still, so by the reduced mass the stretch of a bond to one of its atoms is too low, by up to about half where that atom is much the lighter. The layer is held still too, so the stretch of a heavy atom's bond to one of its light atoms can be several times too low. The layer's copies are spectators, and whatever the equation names is added to them. Every structure has that same count, which stay whole on the slab but are arranged anew, and its energy is taken against the layer alone, as its own search arranged it, which needn't be the lowest way. What is added can squeeze the spectators into the rest of a small cell, which can cost more than on a wide face at this coverage. Only a metal atom that is added, bare or in a complex, may bond to spectators, and not if one of its ligands is their like. Any other bond to one counts as another species, and so as another step. Whether such a layer would form, or last at a process's temperature, isn't tested here. Each reactant and product is at its lowest found, in a cell of its own with the whole layer. But AlH(CH3)2* was sought by landing the free molecule, so a lower form may lie behind a barrier. A path may pass through such a form, and the values still count from the given one.", "the_layer_alone_in_rev-vdW-DF2": {"copies_by_their_bonds": {"F to 1 Al (×2); P to 4 Al": 2}}, "search": "The learned potential PET-MAD began 18 scans and 40 guesses with the bonds half made, tried tops in 64 further arrangements of the spectators, and refined the lowest. DFT tried 2 of its lowest paths, and a lower one may exist. Moves between sites, of the spectators too, are taken to be faster than the step.", "known_errors": ["Against 15 barriers of small molecules on Ru, Rh, Ir and NiAl, derived from measurements (three are those of functionals that match molecular beams, one of them RPBE), the mean absolute error was 0.41 eV (46% of the mean size) in rev-vdW-DF2, 0.50 (55%) in r²SCAN+rVV10, 0.35 (39%) in optB88-vdW and 0.16 (18%) in RPBE. On average rev-vdW-DF2 put the 7 from the gas 0.56 eV (77%) too low, the 5 splittings on the surface 0.29 eV (31%) too low and the 3 recombinations 0.28 eV (22%) too high. In rev-vdW-DF2, 29 differences between them of over 0.2 eV (0.87 on average) were 58% off, and 86% had the right sign. So rev-vdW-DF2 missed our pass mark (0.2 eV and 25%, with differences under 50% off and 85% right in sign). RPBE met it. Trends between faces are barely tested. No measured case had a halogen, a precursor or a large ligand, or was on Mo or a silicide.", "In all 26 whole reactions that were checked against tabulated enthalpies (of metal halides, carbonyls and RuO₄), all four methods put the way from the gaseous precursor to the film too far uphill, by a mean 1.6 to 1.9 eV a molecule (47% to 57% of the mean size). Their spread doesn't show this error, and how it's shared among the steps is unknown.", "That check is of clean faces. Among spectators only two values were checked, water's binding among O on Ru and CO's barrier to burning among O on Rh (with 0.44 of a layer, against the measured 0.5), and the mean absolute error was 0.18 eV (20% of the mean size) in rev-vdW-DF2, 0.33 (37%) in r²SCAN+rVV10, 0.18 (21%) in optB88-vdW and 0.27 (30%) in RPBE. These are too few for a pass.", "A lower arrangement may exist. A fragment that is no step's reactant has seldom had such a start.", "Of 161 random states and tops on covered faces, a search twice as long from another seed found one lower by over 0.1 eV for 29 (18%), by 1.12 eV at most, and only a higher one for 25. It found one for 1 of the 2 that had none.", "In 14 random cases with no spin in the narrower cells, VASP's r²SCAN+rVV10 gave the saddles' heights over their two ends within 0.008 eV of this program's on average (1.0% of their mean size), and 0.04 eV at worst."], "outcome": "The top is a saddle that was converged on DFT's forces, with a negative curvature along its mode. DFT relaxations from its two sides gave the structures before and after it. Those could stop at 0.05 eV/Å, so either may be a shelf and no true minimum.", "top_above_the_reactants_eV": {"covered": {"rev-vdW-DF2": 0.91, "r²SCAN+rVV10": 1.03, "optB88-vdW": 0.9, "RPBE": 0.87, "range": "0.16 eV, 17% of their mean size (0.13 eV without RPBE)"}, "clean": {"rev-vdW-DF2": 1.08, "r²SCAN+rVV10": 1.28, "optB88-vdW": 1.05, "RPBE": 1.0}}, "top_above_the_free_molecule_eV": {"covered": {"rev-vdW-DF2": -1.24, "r²SCAN+rVV10": -1.38, "optB88-vdW": -1.28, "RPBE": -0.43, "range": "0.95 eV, 88% of their mean size (0.14 eV without RPBE)", "signs": "agree"}, "clean": {"rev-vdW-DF2": -0.91, "r²SCAN+rVV10": -0.96, "optB88-vdW": -0.92, "RPBE": -0.28}}, "top_above_the_products_eV": {"covered": {"rev-vdW-DF2": 0.49, "r²SCAN+rVV10": 0.69, "optB88-vdW": 0.4, "RPBE": 0.41, "range": "0.29 eV, 58% of their mean size (0.29 eV without RPBE)"}, "clean": {"rev-vdW-DF2": 0.23, "r²SCAN+rVV10": 0.22, "optB88-vdW": 0.24, "RPBE": 0.24}}, "reaction_energy_eV": {"covered": {"rev-vdW-DF2": 0.42, "r²SCAN+rVV10": 0.34, "optB88-vdW": 0.5, "RPBE": 0.47, "range": "0.16 eV, 37% of their mean size (0.16 eV without RPBE)", "signs": "agree"}, "clean": {"rev-vdW-DF2": 0.85, "r²SCAN+rVV10": 1.06, "optB88-vdW": 0.81, "RPBE": 0.76}}, "rise_of_the_top_from_the_clean_face_eV": {"rev-vdW-DF2": -0.34, "r²SCAN+rVV10": -0.42, "optB88-vdW": -0.36, "RPBE": -0.15, "range": "0.27 eV, 85% of their mean size (0.08 eV without RPBE)", "signs": "agree"}, "entrance": "PET-MAD pressed the molecule through the layer onto the slab and lifted it off in several ways, and DFT relaxed only the highest point of the lowest one or two, with the height of its centre held and springs that keep its bonds from stretching far, which can raise it. A point whose layer then moved by over 0.8 Å is passed over, so the easiest way in may be lower. It lay 3.8 Å from the slab, and at -0.33 eV against the free molecule in rev-vdW-DF2. So no clear barrier over the gas was seen, but the potential may hide one further in. The layer moved by up to 0.3 Å in that relaxation, so a point further in may lie higher.", "rates": {"about": "By transition-state theory, at kT/h over the highest in free energy of the top and the two sides, with no tunnelling, diffusion or count of equivalent paths. Where two fragments meet, a constant is per site, and is to be multiplied by both coverages. The adsorbate's atoms vibrate harmonically on a rigid slab, with imaginary modes and those under 50 cm⁻¹ raised to that, which understates the entropy of what is loosely bound. They leave out the layer's own vibrations and the entropy of its arrangements.", "°C": [200, 300, 400], "forward": {"rev-vdW-DF2_zero_point_change_to_the_top_eV": -0.09, "rev-vdW-DF2_prefactor_over_the_top_at_300_°C_per_s": "1.9e+13", "log10_rate_constant_per_s": {"rev-vdW-DF2": [4.4, 6.1, 7.2], "r²SCAN+rVV10": [3.2, 5.0, 6.3], "optB88-vdW": [4.6, 6.2, 7.3], "RPBE": [4.9, 6.4, 7.5], "range": [1.7, 1.4, 1.2], "range_without_RPBE": [1.4, 1.2, 1.0]}}, "backward": {"rev-vdW-DF2_zero_point_change_to_the_top_eV": -0.06, "rev-vdW-DF2_prefactor_over_the_top_at_300_°C_per_s": "6.9e+12", "log10_rate_constant_per_s": {"rev-vdW-DF2": [8.3, 9.1, 9.7], "r²SCAN+rVV10": [6.2, 7.4, 8.2], "optB88-vdW": [9.2, 9.9, 10.4], "RPBE": [9.1, 9.8, 10.3], "range": [3.0, 2.5, 2.2], "range_without_RPBE": [3.0, 2.5, 2.2]}}, "from_the_gas": {"about": "Of an ideal gas that is trapped at every collision, and then either leaves or takes this step, on 15 sites a nm². It assumes a free way to where the path begins, which may be a ready hole in the layer, so the real chance may be orders of magnitude lower.", "collisions_per_site_and_s_at_10_Pa": [11000.0, 9600.0, 8900.0], "log10_chance_per_collision_if_the_way_in_is_free": {"rev-vdW-DF2": [0.0, 0.0, 0.0], "r²SCAN+rVV10": [0.0, 0.0, 0.0], "optB88-vdW": [0.0, 0.0, 0.0], "RPBE": [-1.0, -1.6, -2.1], "range": [1.0, 1.6, 2.1], "range_without_RPBE": [0.0, 0.0, 0.0]}}}, "in_rev-vdW-DF2": {"apart": {"AlH(CH3)2*": "Al to 4 Al and 1 Ru; C to 1 Al; H to 1 Al", "Al(CH3)2*": "Al to 4 Al and 1 Ru; C to 1 Al", "H*": "H to 1 Ru"}, "along_the_path": {"before": {"eV_against_the_top_on_the_structures_mesh": -0.9, "parting_Al1–H10_Å": 1.77, "bonded": "Al to 4 Al and 1 Ru; C to 1 Al; H to 1 Al"}, "top": {"eV_against_the_top_on_the_structures_mesh": 0.0, "parting_Al1–H10_Å": 3.39, "bonded": "Al to 4 Al and 1 Ru; C to 1 Al; H to 1 Al"}, "after": {"eV_against_the_top_on_the_structures_mesh": -0.01, "parting_Al1–H10_Å": 3.58, "bonded": "Al to 4 Al and 1 Ru; C to 1 Al; H to 2 Al"}}, "at_the_top": {"bonds_to_the_slab_Å": {"Al1–Ru(s)": [2.48], "Al1–Al(s)": [2.59, 2.86, 2.88, 3.04], "C6–Al(s)": [2.23], "H10–Al(s)": [1.75]}, "own_bonds_Å": {"Al1–C2": 1.96, "Al1–C6": 2.12}, "bader_charge_e": -0.29, "bader_charges_e": {"Al1": 1.98, "C2": -0.74, "C6": -0.92}, "work_function_eV": {"the_layer_alone": 5.1, "with_it": 4.91}, "wavenumbers_cm-1": "244i 65 86 116 119 178 200 225 248 301 432 523 585 612 631 638 675 1179 1215 1297 1377 1383 1392 1396 2893 2932 2940 2977 3002 3016", "to_the_nearest_spectators_Å": ["C2–P(l) 3.84", "Al1–P(l) 4.26"], "structure_Å": "Al1 0.00 0.00 1.62; C2 0.31 -0.99 3.28; H3 -0.40 -1.83 3.38; H4 1.33 -1.42 3.30; H5 0.20 -0.35 4.17; C6 -0.37 1.98 2.29; H7 -1.20 1.69 2.95; H8 -0.60 3.04 2.05; H9 0.55 2.04 2.90; H10 -2.87 -1.78 1.35; Ru(s) 0.03 -0.28 -0.84; Al(s) -0.42 2.03 0.07; Al(s) 2.35 0.19 0.00; Al(s) -2.27 -0.80 0.04; Al(s) 0.53 -2.54 0.02; P(l) 0.85 -4.48 1.77; P(l) 4.21 0.59 1.77"}}, "doubts": ["Some of these results are doubtful; see the notes after them."], "notes_on_the_results": {"doubts": ["On PET-MAD 6 of 56 starts of AlH(CH3)2* broke up, so it may split where it reaches the slab, as most of those starts put it in a ready hole in the layer. Its state is only the lowest that stayed whole."]}, "run_times": ["a search for a fragment's layers with the learned potential PET-MAD (100 atoms): 693 s on 16 vCPUs (AMD EPYC).", "anneals by molecular dynamics, and relaxations with a learned potential, and not DFT (92 atoms): 126 s on one shared H100.", "relaxations with a learned potential, and not DFT (92 atoms): 1 s on one shared H100.", "rev-vdW-DF2 relaxation of a slab in our DFT code, 5 runs (92 atoms): 71 to 88 s each on 16 vCPUs (AMD EPYC).", "rev-vdW-DF2 single point on a slab in our DFT code, with a search for lower electronic states, 3 runs (92 to 102 atoms): 28 to 291 s each on 16 vCPUs (AMD EPYC).", "a search for a fragment's poses with the learned potential PET-MAD (94 atoms): 849 s on 16 vCPUs (AMD EPYC).", "a search for a step's saddles with the learned potential PET-MAD, 2 runs (94 to 102 atoms): 1,220 to 1,784 s each on 16 vCPUs (AMD EPYC, Intel Xeon).", "a search for a fragment's poses among spectators with the learned potential PET-MAD (102 atoms): 988 s on 16 vCPUs (Intel Xeon).", "rev-vdW-DF2 search for a saddle and its ends in our DFT code, with the learned potential PET-MAD choosing the steps (102 atoms): 589 s on 16 vCPUs (Intel Xeon).", "r²SCAN+rVV10 single point on a slab in our DFT code, with a search for lower electronic states, 2 runs (92 to 102 atoms): 112 to 206 s each on 16 vCPUs (AMD EPYC).", "optB88-vdW single point on a slab in our DFT code, with a search for lower electronic states, 2 runs (92 to 102 atoms): 51 to 58 s each on 16 vCPUs (AMD EPYC).", "RPBE single point on a slab in our DFT code, with a search for lower electronic states, 2 runs (92 to 102 atoms): 30 to 41 s each on 16 vCPUs (AMD EPYC).", "rev-vdW-DF2 force constants of an adsorbate by finite differences in our DFT code, 2 runs (102 atoms): 382 to 448 s each on 16 vCPUs (AMD EPYC)."]}